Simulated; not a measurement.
{"formula": "NaIrF5", "space_group": "C2/c", "property": "a calculation that gave no result", "of": {"calculation": "magnetocrystalline anisotropy", "settings": {"functional": "r2SCAN", "self-consistent": false}}, "method": {"name": "magnetocrystalline anisotropy, for the crystal as relaxed in r²SCAN", "program": "dft"}, "notes": ["The remaining notes are on the crystal's structure and ground state.", "With spin–orbit coupling a gap in r²SCAN is usually too narrow, so it needn't be nearer the real one than the gap without.", "The magnetic orders were compared without spin–orbit coupling, which is strong on Ir, and can change which is lowest.", "r²SCAN can choose the wrong magnetic order, or give one to a crystal that really has none."], "caution": "The crystal's structure or ground state is in some doubt; see the notes after the results.", "structure": {"cell": {"a": 9.055, "b": 6.647, "c": 7.51, "beta": 114.49}, "sites": [["Na", "4e", 0, 0.4686, 0.25], ["Ir", "4a", 0, 0, 0], ["F", "4e", 0, 0.1041, 0.25], ["F", "8f", 0.0221, 0.2836, 0.9672], ["F", "8f", 0.2301, 0.0304, 0.6249]], "relaxed_in": "r²SCAN", "starting_structure": "a calculated one from the Alexandria database"}, "ground_state": {"method": "r²SCAN", "program": "dft", "energy_above_hull_meV_per_atom": 6, "magnetic_order": "antiferromagnetic", "kind_of_order_is_decided_in_this_method": false}, "notes_on_the_results": {"notes": ["The anisotropy is not settled, since second variation couldn't be solved, and self-consistent runs alone aren't made for an order of so low a symmetry. The finest k-mesh has 75 points, with a smearing of 0.05 eV.", "The remaining notes are on the crystal's structure and ground state.", "The crystal lies 6 meV per atom above another structure of this formula, one built by analogy with a form of AgCoF₅, in space group C2/c too but with its atoms arranged differently.", "The magnetic order is undecided, since the lowest states are too close to rank with confidence.", "The gap depends on the order: in r²SCAN and on the same k-points, another state, with a net moment of 1.0 μB per formula unit, has a gap that is 0.14 eV narrower.", "Without a U, the gap in r²SCAN of a compound with moments on an open d shell can be several times too narrow."]}, "run_times": {"this_calculation": ["r²SCAN single point with force-theorem magnetic anisotropy, stopped by an error (14 atoms, 75 k-points, spin-polarised): 49 s on 16 vCPUs (Intel Xeon).", "r²SCAN single point (14 atoms, 75 k-points, spin-polarised): 19 s on 16 vCPUs (Intel Xeon).", "pymatgen, Ewald sums of magnetic dipoles: 1 s on 4 vCPUs (AMD EPYC).", "Together these used 18 vCPU-minutes."]}}